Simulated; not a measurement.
{"material": "amorphous SiO₂/largely crystalline HfO₂ with an oxide layer of 75% Ga and 25% C", "family": "dipole layers between amorphous silica and largely crystalline hafnia", "design": {"dopant": "C", "codopant": "Ga", "share": 75}, "added_cations_1e14_per_cm2": {"C": 1.81, "Ga": 5.44}, "method": "Learned potentials made this structure. NEP89 quenched the two films, and PET-MAD relaxed them, and then, with every mass set to 25 u, melted the middle of the stack at 5000 K, held it at 3200 K for 4.5 ps, cooled it to 1400 K in 9 ps and then to 100 K, and relaxed it. r²SCAN at 500 eV (PAW, Γ point, dipole correction) then relaxed it for up to 12 steps, towards 0.12 eV/Å. Atoms tagged 0 stayed where the potentials put them, and those tagged 2 moved as one body. The undoped stacks' and crystalline oxides' values were calculated beforehand in the DFT code, with the same PAW files. A threshold shift is the vacuum step of a blank, which is the same stack with a layer of HfO₂, less this stack's. In trials with C alone, no chain of bonds joined the silica to the hafnia in 12 of 16 cells. The shift of such a cell is that of two separate faces with the oxide between them, and not of a bonded gate stack. About half of the carbon was free CO₂.", "check_against_measurements": "This method missed its check: for six elements, differences between mean shifts were 0.32 V off, where 0.25 was allowed and predicting no change gives 0.44. That supports a large change's direction, and not its size. The other quantities are unchecked. No measured shift was compared for C. No measured shift was compared for Ga.", "limits": "There is no silicon channel, gate metal or fixed charge, and the layer was put at the interface by hand. The potentials have no explicit long-range electrostatics. PET-MAD's energies favour large dipoles more than r²SCAN's do, so it probably exaggerates differences between layers. The slab's free faces can set its gap. The melt's height is fixed by an assumed volume for each oxide, which the added thickness mostly repeats.", "note": "This is one small glass. Its step scatters from glass to glass by 0.6 to 1.2 V, depending on the layer, so only the mean of many is a prediction. A state's shares are as the DFT code divides it among the atoms, and another division would give other shares.", "zero_of_the_shifts": "The blank only adds HfO₂ to HfO₂, which should shift nothing, yet its vacuum step lies 0.26 ± 0.05 V from that of the stack with no layer, for an unknown cause. So the zero of these shifts is unsure by about that much, and those from the blank were mostly more negative than the measured ones.", "threshold_shift_of_all_cells_V": {"mean": 0.051, "standard_error": 0.082, "cells": 126, "mean_from_the_stack_with_no_layer": 0.314}, "r2SCAN": {"vacuum_step_hafnia_less_silica_eV": -2.128, "slab_gap_eV": 3.873, "highest_filled_state_shares": {"Si": 0.04, "O": 0.96, "Hf": 0.0, "C": 0.0, "Ga": 0.0}, "lowest_empty_state_shares": {"Si": 0.0, "O": 0.39, "Hf": 0.61, "C": 0.0, "Ga": 0.0}, "threshold_shift_V": 1.507, "largest_force_left_eV_per_angstrom": 0.429, "dopants": {"C": {"effective_coordination_number": 2.49, "oxygen_bond_angstrom": 1.224, "share_of_its_oxygens_on_Si": 0.0, "share_of_its_oxygens_on_Hf": 0.2}, "Ga": {"effective_coordination_number": 4.58, "oxygen_bond_angstrom": 1.919, "share_of_its_oxygens_on_Si": 0.36, "share_of_its_oxygens_on_Hf": 0.68}}, "Si_O_Si_bridges": 42, "oxygens_on_one_Si": 12, "O_O_bonds": 0}, "structure_from_the_learned_potentials": {"cell_angstrom": [10.5, 10.5, 29.0], "elements": "Si O O Si Si O O O O Si O O O Si O Si O Si O O O O Si O Si Si Si Si O O Si O O O Si Si Si Si O O O O Si O O O Si O O O O O O O O Si O O O O O O O O O Si O Si O Si O Si O O O Hf O O Hf O Hf Hf Hf O O Hf Hf O Hf O O O Hf O Hf O O O O O Hf Hf O O Hf O Hf O O O O O O Hf Hf O O Hf O O O O O Hf O Hf O O O Hf O Hf O O O Hf Hf O O Hf O O O O O O O C O O Ga O O O O Ga Ga O O O C O Ga Ga Ga", "tags": "011110101110101011011100011100110011010010000101001111111101111000100001212211212121211222211211112122212211112111122122121122222212211212112121111111111111111111111", "positions_angstrom": [[6.169, 8.598, 8.429], [1.282, 1.182, 13.744], [9.909, 3.239, 9.539], [9.98, 9.797, 10.396], [8.206, 5.004, 12.898], [3.147, 6.063, 6.67], [2.89, 4.918, 11.102], [7.966, 6.501, 5.926], [5.318, 8.372, 9.811], [5.879, 6.546, 13.308], [0.618, 3.006, 11.806], [3.481, 0.656, 8.089], [7.409, 3.945, 13.842], [1.668, 5.991, 7.36], [5.174, 7.81, 12.515], [1.436, 3.488, 6.061], [2.092, 3.641, 13.836], [1.51, 3.94, 15.309], [7.749, 8.847, 8.62], [9.324, 5.737, 13.819], [4.936, 1.13, 10.126], [0.469, 10.11, 11.577], [9.06, 3.06, 6.406], [9.16, 4.525, 7.051], [2.323, 1.757, 8.277], [10.292, 4.051, 10.893], [4.455, 4.886, 11.559], [2.048, 6.148, 10.404], [2.502, 4.258, 5.048], [5.231, 5.897, 5.27], [9.1, 8.122, 9.084], [8.875, 4.356, 11.605], [0.892, 1.212, 8.799], [1.892, 6.64, 8.84], [4.622, 7.507, 10.967], [9.678, 5.805, 15.377], [6.396, 6.218, 6.414], [1.725, 2.407, 12.812], [6.425, 4.864, 7.351], [9.197, 1.808, 7.44], [8.696, 4.823, 16.281], [5.918, 7.503, 7.269], [6.14, 3.351, 6.774], [2.119, 2.193, 6.725], [5.834, 2.175, 7.843], [2.975, 2.752, 9.411], [3.899, 4.96, 5.697], [2.963, 7.435, 10.967], [10.445, 3.09, 5.466], [4.702, 3.563, 6.025], [4.782, 5.32, 13.109], [3.016, 1.91, 11.942], [0.549, 5.507, 10.692], [2.7, 4.067, 16.426], [5.137, 5.998, 10.609], [3.938, 2.288, 10.67], [4.973, 3.42, 11.201], [9.166, 0.668, 9.943], [7.493, 2.953, 5.891], [2.691, 7.494, 16.109], [7.197, 6.187, 12.444], [10.409, 9.111, 8.923], [0.736, 5.366, 15.448], [9.209, 6.753, 8.257], [0.376, 6.528, 6.439], [5.028, 0.92, 8.508], [9.049, 8.433, 10.718], [9.854, 1.72, 8.922], [5.696, 10.062, 8.008], [9.309, 6.097, 6.809], [1.32, 4.409, 7.42], [3.987, 7.675, 16.997], [7.377, 10.178, 22.135], [7.511, 8.802, 18.083], [2.123, 2.443, 23.9], [5.627, 3.814, 22.425], [5.674, 6.178, 20.076], [2.156, 8.795, 20.3], [3.879, 6.398, 23.528], [7.244, 0.724, 18.648], [2.126, 3.813, 22.427], [0.872, 8.391, 16.104], [9.126, 9.065, 22.428], [9.215, 1.078, 20.116], [5.629, 5.253, 23.951], [7.56, 2.321, 19.888], [0.449, 7.368, 19.775], [7.375, 7.653, 21.944], [0.379, 6.4, 23.528], [0.374, 7.652, 21.943], [9.126, 7.694, 23.901], [4.273, 0.439, 19.324], [2.158, 10.25, 18.72], [5.628, 0.003, 23.95], [2.024, 4.659, 18.495], [7.474, 3.698, 18.4], [0.258, 0.846, 18.25], [9.078, 6.322, 19.827], [2.124, 7.693, 23.903], [5.075, 0.254, 13.758], [2.126, 9.064, 22.429], [7.378, 6.399, 23.527], [3.871, 7.652, 21.944], [7.142, 6.326, 17.878], [0.377, 1.15, 23.525], [0.376, 10.177, 22.137], [9.106, 10.134, 18.637], [1.924, 1.11, 20.198], [9.07, 3.661, 20.315], [2.274, 6.278, 19.812], [0.373, 2.401, 21.941], [2.668, 1.798, 17.757], [9.464, 9.979, 16.311], [9.234, 4.793, 18.499], [7.335, 7.501, 19.738], [9.126, 0.003, 23.951], [3.87, 2.401, 21.942], [5.756, 4.819, 18.524], [0.378, 4.929, 22.138], [2.127, 0.002, 23.952], [2.187, 3.674, 20.296], [5.624, 2.444, 23.896], [4.242, 6.361, 17.943], [3.968, 7.449, 19.893], [2.129, 5.251, 23.953], [3.877, 1.15, 23.526], [9.124, 2.444, 23.897], [3.877, 4.928, 22.138], [5.624, 7.694, 23.899], [9.127, 3.815, 22.425], [0.336, 3.498, 18.567], [7.377, 1.151, 23.524], [3.876, 10.177, 22.138], [5.667, 8.755, 20.16], [3.999, 3.774, 18.497], [5.626, 9.065, 22.427], [3.664, 2.266, 19.876], [7.372, 2.404, 21.941], [5.664, 3.244, 20.233], [5.596, 10.184, 18.008], [9.128, 5.253, 23.951], [0.454, 5.99, 18.165], [7.378, 4.93, 22.135], [9.054, 10.361, 14.134], [5.148, 1.131, 16.838], [9.077, 8.828, 20.225], [1.822, 10.145, 16.577], [8.712, 9.832, 15.236], [7.614, 9.176, 15.297], [5.378, 8.42, 16.578], [7.204, 7.698, 16.442], [0.801, 8.739, 14.265], [9.504, 7.271, 16.049], [3.65, 8.762, 18.231], [6.399, 6.487, 14.923], [4.154, 2.729, 16.75], [0.325, 10.202, 13.36], [0.436, 8.778, 18.335], [0.492, 2.77, 15.785], [5.584, 4.081, 16.527], [4.745, 1.268, 14.174], [4.392, 2.314, 14.574], [6.926, 4.6, 15.446], [1.128, 1.37, 16.667], [0.316, 2.102, 19.96]]}, "structure_after_r2SCAN": {"cell_angstrom": [10.5, 10.5, 29.0], "elements": "Si O O Si Si O O O O Si O O O Si O Si O Si O O O O Si O Si Si Si Si O O Si O O O Si Si Si Si O O O O Si O O O Si O O O O O O O O Si O O O O O O O O O Si O Si O Si O Si O O O Hf O O Hf O Hf Hf Hf O O Hf Hf O Hf O O O Hf O Hf O O O O O Hf Hf O O Hf O Hf O O O O O O Hf Hf O O Hf O O O O O Hf O Hf O O O Hf O Hf O O O Hf Hf O O Hf O O O O O O O C O O Ga O O O O Ga Ga O O O C O Ga Ga Ga", "tags": "011110101110101011011100011100110011010010000101001111111101111000100001212211212121211222211211112122212211112111122122121122222212211212112121111111111111111111111", "positions_angstrom": [[6.169, 8.598, 8.429], [1.302, 1.283, 13.797], [9.972, 3.243, 9.483], [10.077, 9.825, 10.297], [8.168, 5.089, 12.65], [3.147, 6.063, 6.67], [2.838, 4.941, 11.12], [7.966, 6.501, 5.926], [5.275, 8.396, 9.776], [5.904, 6.648, 13.16], [0.533, 3.044, 11.847], [3.481, 0.656, 8.089], [7.432, 4.038, 13.642], [1.668, 5.991, 7.36], [5.144, 7.898, 12.427], [1.436, 3.488, 6.061], [2.206, 3.785, 13.7], [1.559, 4.277, 15.114], [7.749, 8.847, 8.62], [9.322, 5.873, 13.486], [4.926, 1.153, 10.126], [0.652, 10.199, 11.4], [9.06, 3.06, 6.406], [9.16, 4.525, 7.051], [2.323, 1.757, 8.277], [10.277, 4.069, 10.833], [4.41, 4.927, 11.546], [2.011, 6.168, 10.404], [2.502, 4.258, 5.048], [5.231, 5.897, 5.27], [9.128, 8.148, 9.041], [8.799, 4.372, 11.387], [0.892, 1.212, 8.799], [1.892, 6.64, 8.84], [4.549, 7.549, 10.915], [9.7, 6.04, 15.02], [6.396, 6.218, 6.414], [1.733, 2.52, 12.783], [6.425, 4.864, 7.351], [9.197, 1.808, 7.44], [8.822, 5.031, 15.98], [5.918, 7.503, 7.269], [6.14, 3.351, 6.774], [2.119, 2.193, 6.725], [5.834, 2.175, 7.843], [2.973, 2.778, 9.391], [3.899, 4.96, 5.697], [2.894, 7.47, 10.97], [10.445, 3.09, 5.466], [4.702, 3.563, 6.025], [4.804, 5.412, 13.062], [2.956, 1.914, 11.9], [0.517, 5.529, 10.677], [2.746, 4.496, 16.195], [5.036, 6.031, 10.547], [3.918, 2.307, 10.651], [4.922, 3.448, 11.221], [9.176, 0.669, 9.942], [7.493, 2.953, 5.891], [2.93, 7.628, 15.736], [7.148, 6.256, 12.202], [10.408, 9.158, 8.797], [0.795, 5.746, 15.083], [9.209, 6.753, 8.257], [0.376, 6.528, 6.439], [5.028, 0.92, 8.508], [9.192, 8.45, 10.674], [9.854, 1.72, 8.922], [5.696, 10.062, 8.008], [9.309, 6.097, 6.809], [1.32, 4.409, 7.42], [4.181, 7.886, 16.661], [7.591, 10.568, 21.788], [7.746, 9.078, 17.739], [2.337, 2.833, 23.553], [5.842, 4.204, 22.078], [5.837, 6.541, 19.754], [2.347, 9.211, 19.923], [4.093, 6.788, 23.181], [7.415, 0.993, 18.409], [2.341, 4.203, 22.08], [1.054, 8.366, 15.835], [9.34, 9.454, 22.08], [9.48, 1.482, 19.676], [5.844, 5.642, 23.604], [7.776, 2.643, 19.542], [0.631, 7.767, 19.442], [7.59, 8.042, 21.596], [0.593, 6.789, 23.181], [0.588, 8.041, 21.596], [9.341, 8.084, 23.554], [4.402, 0.809, 18.819], [2.335, 10.637, 18.13], [5.843, 0.392, 23.603], [2.253, 5.068, 18.18], [7.662, 3.998, 18.074], [0.459, 1.142, 17.7], [9.289, 6.69, 19.493], [2.338, 8.082, 23.556], [5.761, 0.809, 13.334], [2.34, 9.453, 22.082], [7.593, 6.789, 23.18], [4.086, 8.041, 21.597], [7.342, 6.567, 17.627], [0.591, 1.54, 23.178], [0.591, 10.567, 21.79], [9.334, 10.485, 18.218], [2.104, 1.526, 19.646], [9.249, 4.041, 19.978], [2.434, 6.67, 19.528], [0.587, 2.791, 21.594], [2.849, 1.85, 16.844], [9.49, 10.405, 15.933], [9.404, 5.162, 18.168], [7.526, 7.834, 19.403], [9.341, 0.392, 23.604], [4.085, 2.791, 21.595], [5.901, 5.085, 18.25], [0.593, 5.318, 21.791], [2.342, 0.391, 23.604], [2.46, 4.049, 19.98], [5.838, 2.834, 23.549], [4.352, 6.592, 17.679], [4.122, 7.837, 19.553], [2.344, 5.641, 23.605], [4.092, 1.54, 23.179], [9.338, 2.834, 23.55], [4.091, 5.317, 21.79], [5.839, 8.084, 23.552], [9.341, 4.205, 22.078], [0.563, 3.916, 18.282], [7.592, 1.54, 23.177], [4.09, 10.567, 21.79], [5.848, 9.138, 19.778], [4.142, 3.898, 18.122], [5.84, 9.455, 22.08], [3.883, 2.565, 19.606], [7.587, 2.793, 21.593], [5.865, 3.632, 19.909], [5.834, 10.439, 17.647], [9.342, 5.642, 23.604], [0.661, 6.391, 17.768], [7.592, 5.32, 21.788], [9.143, 10.511, 13.727], [5.495, 1.365, 16.436], [9.296, 9.215, 19.89], [1.848, 10.183, 16.088], [8.762, 10.122, 14.884], [7.665, 9.479, 14.99], [5.605, 8.592, 16.323], [7.458, 7.936, 16.115], [0.816, 8.711, 14.004], [9.428, 7.493, 15.715], [3.779, 9.032, 17.818], [6.542, 6.651, 14.712], [4.337, 2.888, 16.378], [0.434, 10.238, 13.17], [0.547, 9.071, 17.939], [0.502, 3.145, 15.544], [5.689, 4.313, 16.278], [5.211, 1.693, 13.817], [4.629, 2.62, 14.251], [7.056, 4.778, 15.229], [1.194, 1.489, 15.895], [0.529, 2.51, 19.571]]}, "run_times": ["melt and quench of 2 cells with the learned potential PET-MAD, 64 runs (165 atoms): 2,053 to 5,381 s each on 4 vCPUs (AMD EPYC, Intel Xeon).", "r²SCAN relaxation, 126 runs (165 atoms): 139 to 1,157 s each on 16 vCPUs (AMD EPYC, Intel Xeon).", "HSE06 single point, 4 runs (165 atoms): 400 to 751 s each on 16 vCPUs (AMD EPYC, Intel Xeon)."]}